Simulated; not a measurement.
{"formula": "ZrTi2NiPd3As4", "space_group": "Pm", "property": "relaxed structure and formation energy", "method": {"name": "r²SCAN", "program": "dft", "known_error": "On compounds other than oxides and halides in our tests, it missed measured formation enthalpies by 0.06 eV per atom and volumes by 1.6% on average. Its competing phases and elements may have used any of our builds. Put on one zero, their energies agreed within 0.13 meV per atom in nine of ten, but about one magnetic run in fifty ended in another state."}, "notes": ["A learned potential took the relaxation's first steps, and DFT finished it. No distortion of lower symmetry was looked for, except any that an order of spins or orbitals brings, so the crystal may be unstable against one.", "The hull is built from a list of measured and predicted phases of these elements, in the same method. Most of those were relaxed by a learned potential and then loosely by DFT, which in a few left the potential's cell as it was.", "In our tests the cohesive energies of 22 transition metals missed by 0.4 eV per atom on average, and a compound carries its elements' errors in proportion.", "The states at the Fermi level are averaged over about 0.1 eV.", "A label such as Ti1 counts that element's sites, in the structure's order.", "The formation energy is relative to ω-Zr (lower in r²SCAN than its usual form), ω-Ti (lower in r²SCAN than its usual form), ferromagnetic fcc Ni, fcc Pd (ferromagnetic in r²SCAN, unlike the real metal; the moments lower that metal by about 10 meV per Pd atom) and black As (not its usual form).", "Our list of phases has no other structure of this formula, so none was compared."], "structure": {"cell": {"a": 6.37, "b": 3.838, "c": 7.511, "beta": 90.1}, "sites": [["Zr", "1a", 0, 0, 0], ["Ti", "1b", 0.083, 0.5, 0.3812], ["Ti", "1b", 0.5774, 0.5, 0.5007], ["Ni", "1a", 0.9117, 0, 0.6306], ["Pd", "1a", 0.3974, 0, 0.25], ["Pd", "1b", 0.174, 0.5, 0.7453], ["Pd", "1b", 0.6918, 0.5, 0.1186], ["As", "1a", 0.3046, 0, 0.569], ["As", "1a", 0.8022, 0, 0.334], ["As", "1b", 0.2908, 0.5, 0.0657], ["As", "1b", 0.7693, 0.5, 0.7898]], "relaxed_in": "r²SCAN", "before_relaxation": {"source": "a calculated one from the Open Quantum Materials Database", "space_group": "Pm", "cell": {"a": 6.379, "b": 3.871, "c": 7.558, "beta": 90.26}, "sites": [["Zr", "1a", 0, 0, 0], ["Ti", "1b", 0.0826, 0.5, 0.3782], ["Ti", "1b", 0.577, 0.5, 0.4994], ["Ni", "1a", 0.9071, 0, 0.6309], ["Pd", "1a", 0.3954, 0, 0.2484], ["Pd", "1b", 0.1745, 0.5, 0.7428], ["Pd", "1b", 0.693, 0.5, 0.1201], ["As", "1a", 0.3053, 0, 0.5685], ["As", "1a", 0.8016, 0, 0.3335], ["As", "1b", 0.2936, 0.5, 0.062], ["As", "1b", 0.7656, 0.5, 0.7907]]}}, "values": {"formation_energy_eV_per_atom": -0.802, "energy_above_hull_meV_per_atom": 13, "cohesive_energy_eV_per_atom": 4.76, "band_gap_eV": 0.0, "states_at_fermi_level_per_eV_per_atom": 0.16, "unenhanced_sommerfeld_coefficient_mJ_per_K2_per_mol_of_atoms": 0.38, "density_g_per_cm3": 7.82, "volume_Å3_per_atom": 16.69, "magnetic_order": "none", "dimensions_of_bonding": 3, "is_polar": true, "nearest_neighbours_Å": {"Ni–As": 2.33, "Pd–As": 2.46, "Ti–As": 2.49, "Zr–As": 2.71}, "neighbours": {"Zr": "5 As (2 at 2.71, 1 at 2.81 and 2 at 2.89 Å), 1 Ni at 2.83 Å, 5 Pd (2 at 2.89, 2 at 2.93 and 1 at 3.15 Å) and 2 Ti at 3.49 Å [1 more As at 3.78 Å]", "Ti1": "5 As (2 at 2.65, 1 at 2.72 and 2 at 2.77 Å), 4 Pd (1 at 2.79, 2 at 2.94 and 1 at 3.18 Å), 2 Ni at 2.90 Å, 2 Ti at 3.27 and 3.34 Å and 2 Zr at 3.49 Å [1 more As at 3.66 Å]", "Ti2": "5 As (1 at 2.49, 2 at 2.64 and 2 at 2.70 Å), 4 Pd (2 at 2.92, 1 at 2.96 and 1 at 3.16 Å), 2 Ni at 3.03 Å and 2 Ti at 3.27 and 3.34 Å", "Ni": "4 As (1 at 2.33, 2 at 2.44 and 1 at 2.55 Å), 2 Pd at 2.69 Å, 1 Zr at 2.83 Å and 4 Ti (2 at 2.90 and 2 at 3.03 Å) [NiAs₄ tetrahedron, angles 97 to 117°]", "Pd1": "4 As (2 at 2.46, 1 at 2.47 and 1 at 2.65 Å), 2 Pd at 2.86 Å, 4 Ti (2 at 2.92 and 2 at 2.94 Å) and 1 Zr at 3.15 Å [PdAs₄ tetrahedron, angles 90 to 119°]", "Pd2": "4 As (2 at 2.48, 1 at 2.52 and 1 at 2.60 Å), 2 Ni at 2.69 Å, 2 Ti at 2.79 and 3.16 Å and 2 Zr at 2.93 Å [PdAs₄ tetrahedron, angles 100 to 114°]", "Pd3": "4 As (1 at 2.52, 1 at 2.58 and 2 at 2.61 Å), 2 Pd at 2.86 Å, 2 Zr at 2.89 Å and 2 Ti at 2.96 and 3.18 Å", "As1": "3 Pd (1 at 2.47 and 2 at 2.48 Å), 1 Ni at 2.55 Å and 4 Ti (2 at 2.64 and 2 at 2.77 Å)", "As2": "1 Ni at 2.33 Å, 3 Pd (2 at 2.61 and 1 at 2.65 Å), 4 Ti (2 at 2.65 and 2 at 2.70 Å) and 1 Zr at 2.81 Å", "As3": "4 Pd (2 at 2.46, 1 at 2.52 and 1 at 2.58 Å), 2 Zr at 2.71 Å and 1 Ti at 2.72 Å", "As4": "2 Ni at 2.44 Å, 1 Ti at 2.49 Å, 2 Pd at 2.52 and 2.60 Å and 2 Zr at 2.89 Å"}, "shortest_distances_of_other_pairs_Å": {"Zr–Zr": 3.84, "Ni–Ni": 3.84}, "lowest_mixture_of_other_formulas": [{"formula": "Ti3Ni2Pd2As4", "space_group": "Pm", "share_of_atoms": 0.5, "formation_energy_eV_per_atom": -0.757, "structure_is_from": "OQMD"}, {"formula": "Zr3Pd4As4", "space_group": "Pm", "share_of_atoms": 0.315, "formation_energy_eV_per_atom": -0.934, "structure_is_from": "OQMD"}, {"formula": "TiAs", "space_group": "P6_3/mmc", "share_of_atoms": 0.091, "formation_energy_eV_per_atom": -1.06, "structure_is_from": "the Materials Project"}, {"formula": "Pd5As2", "space_group": "P6_3", "share_of_atoms": 0.059, "formation_energy_eV_per_atom": -0.376, "structure_is_by_analogy": true}, {"formula": "ZrPd5As", "space_group": "P4/mmm", "share_of_atoms": 0.035, "formation_energy_eV_per_atom": -0.662, "structure_is_from": "Alexandria"}], "energy_above_that_mixture_meV_per_atom": 13}, "notes_on_the_results": {"notes": ["Through its 5 As, Zr shares edges with 2 Zr, 2 Ti, 1 Ni and 5 Pd, and corners with 4 Ti, 3 Ni and 5 Pd. Through its 5 As, Ti1 shares edges with 2 Zr, 4 Ti, 2 Ni and 4 Pd, and corners with 4 Ti (Ti–As–Ti 138 to 144°) and 8 Pd. Through its 5 As, Ti2 shares edges with 4 Ti, 2 Ni and 4 Pd, and corners with 4 Zr, 4 Ti (Ti–As–Ti 138 to 144°), 2 Ni and 6 Pd. Through its 4 As, Ni shares edges with 1 Zr, 4 Ti and 2 Pd, and corners with 3 Zr, 2 Ti, 2 Ni (Ni–As–Ni 104°) and 6 Pd. Through its 4 As, Pd1 shares edges with 1 Zr, 4 Ti and 2 Pd, and corners with 3 Zr, 2 Ti, 2 Ni and 6 Pd (Pd–As–Pd 102 to 128°). Through its 4 As, Pd2 shares edges with 2 Zr, 2 Ti and 2 Ni, and corners with 6 Ti and 8 Pd (Pd–As–Pd 102 to 128°). Through its 4 As, Pd3 shares edges with 2 Zr, 2 Ti and 2 Pd, and corners with 2 Zr, 6 Ti, 4 Ni and 4 Pd (Pd–As–Pd 95 to 116°).", "No lower state came from starting with parallel or opposed spins.", "It has no gap, as the valence and conduction bands overlap, by at least 0.23 eV."]}, "run_times": {"relaxation_and_ground_state": ["The learned potential PET-OMat, first guess at the structure, which DFT may not use (11 atoms): 8 s on 4 vCPUs (Intel Xeon).", "r²SCAN single point, 4 runs (11 atoms): from 18 s (192 k-points, light settings) to 23 s (54 k-points, spin-polarised) on 4 vCPUs (AMD EPYC), summing to 82 s.", "r²SCAN single point, 9 runs: from 14 s (11 atoms, 192 k-points, spin-polarised, light settings) to 40 s (22 atoms, 96 k-points, spin-polarised, light settings) on 16 vCPUs (AMD EPYC), summing to 3.9 min.", "r²SCAN relaxation (11 atoms, 210 k-points, 5 steps): 25 s on 16 vCPUs (AMD EPYC).", "r²SCAN single point with band energies, 3 runs (11 atoms, 240 k-points): from 15 s (bands at 40 k-points) to 80 s (bands at 1,109 k-points) on 16 vCPUs (AMD EPYC), summing to 2.0 min.", "r²SCAN single point with band energies (11 atoms, 240 k-points, bands at 10 k-points): 39 s on 4 vCPUs (AMD EPYC).", "Together these used 1.9 vCPU-hours."]}}